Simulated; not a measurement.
{"formula": "BiN2F5", "space_group": "Immm", "property": "Seebeck coefficient against doping and temperature", "of": {"carriers": "electrons"}, "method": {"name": "Boltzmann equation at a constant relaxation time, on r²SCAN's bands with spin–orbit coupling and without rVV10", "program": "The DFT code and BoltzTraP2 26.3.1", "known_error": "In our only tests with gaps over 1 eV in r²SCAN, on three oxides and TiCoSb, whose gaps reach 2.2 eV, it fell short of all 14 measured coefficients, typically by a third."}, "notes": ["BoltzTraP2 interpolated the bands from 186 k-points that symmetry leaves distinct, and misses further points near the edges by about 1 meV.", "Each mass is that of one parabolic band with as many electrons and the same conductivity or Seebeck coefficient.", "The values without an axis are for grains of all orientations side by side.", "While one sign of carrier conducts, the coefficient depends on how the relaxation time changes with energy, and not on its length. The second set of values has scattering in proportion to the density of states, which in doped crystals missed measurements by more, nearly always falling short, and sometimes had the wrong sign.", "The highest power factor is sought among the dopings of 10¹⁷ to 10²¹ per cm³ that give the coefficient the carriers' own sign, and leave the Fermi level within 0.5 eV of the gap.", "Doping only moves the Fermi level in the static crystal's bands, which is crude at 10²¹ per cm³. Phonon drag and polarons are left out, and whether the crystal can be so doped or so heated isn't calculated."], "caution": "The crystal's structure or ground state is in some doubt; see the notes after the results.", "values": {"net_doping_per_cm3": [1e+18, 1e+19, 1e+20, 1e+21], "seebeck_coefficient_microvolt_per_K": {"300 K": [-563, -366, -180, -60], "600 K": [-662, -464, -270, -110], "900 K": [-718, -520, -324, -146]}, "seebeck_coefficient_with_scattering_by_density_of_states_microvolt_per_K": {"300 K": [-505, -309, -130, -15], "600 K": [-596, -398, -206, -58], "900 K": [-656, -459, -264, -105]}, "seebeck_coefficient_by_axis_microvolt_per_K": {"a": {"300 K": [-568, -371, -187, -70], "600 K": [-676, -478, -286, -128], "900 K": [-739, -541, -345, -166]}, "b": {"300 K": [-556, -359, -172, -40], "600 K": [-639, -441, -246, -71], "900 K": [-680, -482, -284, -93]}, "c": {"300 K": [-556, -359, -173, -42], "600 K": [-641, -443, -248, -74], "900 K": [-682, -484, -286, -95]}}, "conductivity_over_relaxation_time_1e18_per_ohm_m_s": {"300 K": [0.017, 0.17, 1.7, 14], "600 K": [0.015, 0.15, 1.5, 13], "900 K": [0.014, 0.13, 1.3, 12]}, "conductivity_over_relaxation_time_by_axis_1e18_per_ohm_m_s": {"a": {"300 K": [0.028, 0.28, 2.8, 26], "600 K": [0.027, 0.27, 2.7, 26], "900 K": [0.026, 0.26, 2.6, 25]}, "b": {"300 K": [0.0098, 0.098, 0.93, 6.2], "600 K": [0.0078, 0.078, 0.75, 5.2], "900 K": [0.006, 0.06, 0.58, 4.2]}, "c": {"300 K": [0.014, 0.13, 1.3, 8.7], "600 K": [0.011, 0.11, 1.0, 7.3], "900 K": [0.0084, 0.084, 0.81, 6.0]}}, "fermi_level_above_the_conduction_band_bottom_eV": {"300 K": [-0.1, -0.04, 0.03, 0.18], "600 K": [-0.27, -0.15, -0.02, 0.16], "900 K": [-0.46, -0.28, -0.1, 0.13]}, "conductivity_mass_in_electron_masses": {"300 K": [1.6, 1.6, 1.7, 2.1], "600 K": [1.8, 1.8, 1.9, 2.2], "900 K": [2.1, 2.1, 2.1, 2.4]}, "seebeck_mass_in_electron_masses": {"300 K": [1.7, 1.7, 1.7, 2.0], "600 K": [1.8, 1.8, 1.9, 2.0], "900 K": [1.9, 1.9, 1.9, 1.9]}, "highest_power_factor_over_relaxation_time_1e10_W_per_m_K2_s": {"300 K": 5.8, "600 K": 16, "900 K": 25}, "doping_at_that_power_factor_per_cm3": {"300 K": 2e+20, "600 K": 6e+20, "900 K": 8e+20}, "seebeck_coefficient_at_that_power_factor_microvolt_per_K": {"300 K": -129, "600 K": -141, "900 K": -159}, "gap_of_these_bands_eV": 3.15}, "structure": {"cell": {"a": 4.274, "b": 7.269, "c": 8.795}, "sites": [["Bi", "2a", 0, 0, 0], ["N", "4h", 0, 0.0752, 0.5], ["F", "2b", 0, 0.5, 0.5], ["F", "8l", 0, 0.1897, 0.1587]], "relaxed_in": "r²SCAN+rVV10", "starting_structure": "a calculated one from the Alexandria database"}, "ground_state": {"method": "r²SCAN+rVV10", "program": "dft", "energy_above_hull_meV_per_atom": 62, "magnetic_order": "none"}, "notes_on_the_results": {"notes": ["The bands have a gap of 3.15 eV, against a gap of 3.11 eV without spin–orbit coupling.", "Within 0.3 eV of their bottom, the conduction bands have minima at Γ (one valley).", "The remaining notes are on the crystal's structure and ground state.", "The crystal's relaxation began in space group P-1 with 8 atoms in the primitive cell, and ended within 0.03 Å of the higher symmetry of space group Immm.", "Spin–orbit coupling narrows the gap in r²SCAN+rVV10 little, if at all. In our tests on such compounds of Pb, Bi or Po, that gap was typically 20 to 30% narrower than HSE06's, which may itself be too wide."]}, "run_times": {"this_property": ["r²SCAN single point, 2 runs (8 atoms): 7 s (72 k-points) and 9 s (288 k-points) on 4 vCPUs (AMD EPYC).", "r²SCAN single point with band energies, 2 runs (8 atoms, 72 k-points): 6 s (bands at 33 k-points) and 12 s (bands at 107 k-points) on 4 vCPUs (AMD EPYC).", "r²SCAN+SOC single point with band energies, 2 runs (8 atoms, 72 k-points): 4 s (bands at 82 k-points) and 24 s (bands at 144 k-points) on 16 vCPUs.", "BoltzTraP2, band interpolation and Boltzmann transport (8 atoms, 11 bands, 186 irreducible k-points): 4 s on 4 vCPUs (AMD EPYC).", "BoltzTraP2, band interpolation and search for valleys (8 atoms, 11 bands, 186 irreducible k-points): 2 s on 4 vCPUs (AMD EPYC).", "Together these used 10 vCPU-minutes."]}}